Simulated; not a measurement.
{"formula": "La3Au2O", "space_group": "C2/c", "property": "optical response and colour of a metal", "method": {"name": "r²SCAN", "program": "dft", "known_error": "In our tests on 21 metals, its reflectance near 633 nm missed the measured one by 4 percentage points in the median, but by 19 to 28 in copper, TiN and AuAl₂, and in an earlier test by 38 in VN."}, "notes": ["The spectrum is that of independent particles, without local fields or spin–orbit coupling. The free electrons' damping isn't calculated, but taken as 0.1 eV. The transitions between bands are smeared by 0.1 eV, and their lifetimes, which would smooth peaks and dips, are left out.", "A reflectance is a flat surface's at normal incidence, and the colour is that of its mirror reflection in daylight. They and ε are means over polarisations. The film is free-standing and has that mean ε, and the sunlight is AM1.5G. The sphere is far smaller than the wavelength, and a value for a range is a mean over photon energy.", "r²SCAN puts the filled d bands of Au too high, so any transitions from them begin too low, in a true metal by some tenths of an eV. r²SCAN misplaces the f levels of La, so the transitions from or to them are unreliable.", "The lowest plasmon is taken as the first energy at which ε₁ rises through zero with an ε₂ under 2, or under 5 if that zero is sharp. The strongest peak of energy loss can lie far higher. Over 8 eV ε₁ often grazes zero, so the plasmon can be many eV wide, and another zero could have counted. Its energy hasn't been tested against measurement."], "structure": {"cell": {"a": 11.885, "b": 7.342, "c": 7.445, "beta": 106.01}, "sites": [["La", "4e", 0, 0.0929, 0.25], ["La", "8f", 0.139, 0.4351, 0.9773], ["Au", "8f", 0.1735, 0.1762, 0.6449], ["O", "4e", 0, 0.4133, 0.25]], "relaxed_in": "r²SCAN", "starting_structure": "a calculated one from the Alexandria database"}, "values": {"unscreened_plasma_energy_of_free_electrons_eV": 2.36, "least_unscreened_plasma_energy_over_polarisations_eV": 2.08, "polarisation_of_plasmon_and_onset": "in the direction in which the crystal conducts best", "lowest_plasmon_eV": 11.77, "interband_onset_eV": null, "reflectance_percent": {"450 nm": 34, "550 nm": 48, "633 nm": 56, "650 nm": 56}, "permittivity_at_633_nm": {"ε1": -5.5, "ε2": 10}, "interband_ε2": {"0.5 eV": 72, "0.75 eV": 45, "1 eV": 31, "1.25 eV": 21, "1.5 eV": 15, "2 eV": 9.3, "3 eV": 4.8, "5 eV": 6.3}, "plasmonic_quality_−ε1/ε2_at_633_nm": 0.54, "colour_CIELAB": {"L*": 75, "a*": 1, "b*": 17, "C*": 17}, "sunlight_absorbed_by_an_opaque_piece_percent": 45, "daylight_through_a_10_nm_film_percent": 48, "width_of_hyperbolic_range_eV": 0.0, "absorption_of_a_small_sphere_in_water_um2_per_um3": {"400 to 700 nm": 32, "700 to 1350 nm": 7.7}, "mean_interband_ε2_from_800_to_2500_nm": 34}, "ground_state": {"method": "r²SCAN", "program": "dft", "energy_above_hull_meV_per_atom": 93, "magnetic_order": "none"}, "notes_on_the_results": {"notes": ["The free electrons' plasma energy is 2.36 eV (2.6 along b, 2.4 at 40° from a and 2.1 at 24° from c). The plasmon is given for light polarised in the direction in which the crystal conducts best. That polarisation's ε₁ first rises through zero at 3.05 eV, but with an ε₂ of 3.8 that is too damped to count as a plasmon. With such a loss a zero counts only if its width is under a fifth of its energy, and this one's width is 0.95 eV. The lowest zero that is sharp, or has little loss, is the plasmon at 11.77 eV.", "Up to 8 eV, the mean ε₂ of the transitions between bands has a local peak of 6.6 at 5.2 eV. For light polarised in the direction in which the crystal conducts best, the ε₂ of the transitions between bands is already over 1 at 0.3 eV, the lowest energy that is looked at, so no onset is given. A clear window, in which it stays under 1 just above the plasmon, is looked for only where the plasmon lies under 5 eV.", "At 633 nm, by axis, ε is −9.0 + 10i along b, −6.8 + 10i perpendicular to the ab plane and −0.66 + 10i along a. Depending on the polarisation, the reflectance runs from 44 to 65%, a contrast of 22 points by the unrounded values.", "Between 0.5 and 5 eV, a small sphere of it in water absorbs with its most prominent peak at 2.60 eV, where its cross-section for each volume is 41 μm² per μm³ and ε is −2.7 + 5.1i for the polarisation that absorbs most. By 5 eV that cross-section has risen further, to 50. The sphere's plasmon needs ε₁ near −3.5 and a small ε₂.", "From 2.31 eV to 3.04 eV, ε₁ is negative for one polarisation and positive for another, and that is the widest of several such stretches. But to count as hyperbolic it has to be larger in size than ε₂ in both, and no such range is 0.05 eV wide. Within that stretch it comes nearest at 2.89 eV, where ε is −1.2 + 4.2i along b and 1.5 + 5.6i at 11° from c."]}, "run_times": {"this_property": ["r²SCAN single point with independent-particle optics (12 atoms, 180 k-points, 90-point k-mesh for the optics, 236 bands, k·p interpolation between the k-points): 68 s on 16 vCPUs (AMD EPYC)."]}}